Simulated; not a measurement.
{"material": "amorphous Si₀.₆La₀.₄O₁.₈ on InGaAs₂", "family": "amorphous insulators on silicon, germanium and other cubic channels", "design": {"channel": "InGaAs2", "host": "Si", "guest": "La", "share": 0.4, "nitrogen": 0}, "what": "one cell of amorphous Si₀.₆La₀.₄O₁.₈", "formula": "La16O72Si24", "method": "Quenched from the melt with the learned potential PET-MAD, which also gave the vibrations, and relaxed with its cell in r²SCAN (our DFT code). The gap with vibrations is from one snapshot, so its difference from the gap at rest is noisy. A gap is at Γ. It passes over one filled level for every 20 anions, and up to as many empty ones that are spread over fewer than ten atoms. The optical permittivity is from r²SCAN in VASP.", "check_against_measurements": {"summary": "This method failed its check, against internal photoemission from one group on 12 channels and photoemission from seven groups on silicon. Between channels, a change in the insulator's conduction edge over the channel's valence edge was 0.68 eV off (root mean square), where 0.5 was allowed and predicting no change gives 0.70. A change of insulator was 0.69 eV off for electrons, against 0.64, and 0.87 for holes, against 0.92. Without silica, both were about twice as far off as predicting no change. Against internal photoemission, the conduction edges of insulators other than silica lay 0.5 eV too low on silicon, on average, and 0.5 eV too high on germanium. Barriers for holes were 0.7 eV too high on average, and Al₂O₃'s and HfO₂'s on silicon 0.9 to 2.3 eV too high. Nine of the alloy channels weren't compared, SiGe among them. The channel's gap, which the barrier for electrons subtracts, is unchecked, as are the density, the permittivity and the bonds.", "properties": {}}, "caveats": ["By our own rule, a cell is partly crystallised if its cations' strongest Bragg peak is over half a perfect crystal's. Glassy ones have 0.15 to 0.4 of it, and some lie between.", "The hybrid's gaps of these glasses can miss those of real films by about 2 eV either way. Silica's is 9.9 eV against a measured 8.9 (Afanas'ev and Stesmans, 2000)."], "quench_ps": 14.1, "partly_crystallised": false, "density_g_cm3": 4.022, "optical_permittivity_zz": 2.896, "gap_ev": {"r2scan": 4.66, "hse06": 5.928, "dielectric_dependent_pbe0": 7.573, "dielectric_dependent_pbe0_with_vibrations": 7.273}, "cations": {"La": {"anions_around": 7.0, "median_bond_angstrom": 2.494}, "Si": {"anions_around": 4.0, "median_bond_angstrom": 1.629}}, "largest_force_left_ev_angstrom": 0.05, "structure_from_learned_potential": {"lattice_angstrom": [[11.818, 0.0, 0.0], [0.0, 11.818, 0.0], [0.0, 0.0, 11.818]], "sites_fractional": [["O", 0.5864, 0.3365, 0.0892], ["O", 0.1706, 0.315, 0.7947], ["O", 0.729, 0.9342, 0.8249], ["O", 0.4862, 0.2093, 0.6168], ["Si", 0.2559, 0.9394, 0.7954], ["Si", 0.5712, 0.9863, 0.3311], ["La", 0.7304, 0.6708, 0.0045], ["Si", 0.3834, 0.543, 0.4418], ["O", 0.3546, 0.4553, 0.9184], ["O", 0.7252, 0.8387, 0.1433], ["O", 0.1162, 0.0864, 0.2686], ["Si", 0.2533, 0.0668, 0.2643], ["O", 0.5851, 0.124, 0.3297], ["O", 0.919, 0.0472, 0.7691], ["O", 0.8207, 0.1751, 0.316], ["Si", 0.9962, 0.5205, 0.6751], ["La", 0.6724, 0.5138, 0.363], ["O", 0.4395, 0.6692, 0.4332], ["O", 0.9255, 0.6138, 0.3177], ["La", 0.264, 0.092, 0.5549], ["O", 0.3396, 0.6414, 0.0494], ["La", 0.1932, 0.4888, 0.1651], ["O", 0.277, 0.9307, 0.2723], ["Si", 0.6532, 0.3758, 0.7929], ["O", 0.3412, 0.207, 0.9565], ["O", 0.7825, 0.2658, 0.0074], ["Si", 0.9675, 0.4836, 0.3546], ["O", 0.0334, 0.3925, 0.631], ["O", 0.5144, 0.4825, 0.2319], ["O", 0.4922, 0.9345, 0.4261], ["O", 0.2695, 0.0759, 0.7727], ["O", 0.7054, 0.9466, 0.3353], ["O", 0.5099, 0.9883, 0.7884], ["La", 0.4434, 0.3067, 0.3169], ["O", 0.1798, 0.7243, 0.4575], ["O", 0.2892, 0.8795, 0.6743], ["O", 0.9029, 0.826, 0.7401], ["O", 0.0935, 0.6095, 0.6261], ["O", 0.0768, 0.1799, 0.6437], ["Si", 0.6993, 0.2032, 0.3645], ["Si", 0.8673, 0.9311, 0.8201], ["Si", 0.6184, 0.2004, 0.6172], ["O", 0.1206, 0.9164, 0.8159], ["Si", 0.9953, 0.5414, 0.9435], ["O", 0.9876, 0.0967, 0.0289], ["O", 0.5418, 0.5443, 0.0094], ["O", 0.2839, 0.543, 0.5394], ["O", 0.9396, 0.7639, 0.4986], ["Si", 0.5872, 0.4716, 0.1194], ["O", 0.5288, 0.9453, 0.2035], ["Si", 0.5559, 0.6082, 0.7672], ["La", 0.3648, 0.7287, 0.2564], ["Si", 0.4121, 0.571, 0.9574], ["O", 0.1785, 0.7105, 0.1953], ["O", 0.9414, 0.4209, 0.9909], ["O", 0.8583, 0.4266, 0.4089], ["O", 0.0149, 0.5253, 0.8096], ["Si", 0.5843, 0.8351, 0.1379], ["La", 0.8822, 0.1966, 0.6455], ["O", 0.8973, 0.9066, 0.9536], ["Si", 0.1615, 0.5973, 0.5035], ["Si", 0.7941, 0.9064, 0.2408], ["O", 0.556, 0.4667, 0.7647], ["La", 0.0801, 0.8313, 0.6283], ["O", 0.0557, 0.8911, 0.1078], ["O", 0.1446, 0.2576, 0.0618], ["O", 0.1289, 0.9655, 0.4992], ["Si", 0.1369, 0.3046, 0.662], ["O", 0.9177, 0.2689, 0.8245], ["O", 0.3124, 0.5282, 0.3229], ["O", 0.3267, 0.332, 0.1575], ["Si", 0.6321, 0.973, 0.735], ["La", 0.4551, 0.8101, 0.5759], ["O", 0.5548, 0.84, 0.0077], ["O", 0.0832, 0.5134, 0.4283], ["La", 0.0973, 0.8616, 0.3188], ["O", 0.6743, 0.6522, 0.819], ["O", 0.3052, 0.1096, 0.1411], ["O", 0.6874, 0.3107, 0.6765], ["Si", 0.644, 0.2444, 0.0061], ["La", 0.9779, 0.2124, 0.1968], ["Si", 0.8709, 0.7165, 0.3922], ["La", 0.7666, 0.7182, 0.6402], ["La", 0.3701, 0.3123, 0.7888], ["La", 0.4557, 0.0147, 0.9755], ["O", 0.871, 0.9956, 0.1717], ["O", 0.1151, 0.5654, 0.002], ["O", 0.7438, 0.6896, 0.4318], ["O", 0.6789, 0.0978, 0.6895], ["La", 0.1663, 0.762, 0.005], ["O", 0.552, 0.7209, 0.2003], ["O", 0.9138, 0.6464, 0.9694], ["Si", 0.9554, 0.9692, 0.0613], ["O", 0.6089, 0.1204, 0.034], ["O", 0.8831, 0.8212, 0.2993], ["O", 0.0207, 0.4116, 0.2485], ["O", 0.6456, 0.3233, 0.3337], ["La", 0.0941, 0.1447, 0.8704], ["O", 0.7118, 0.5233, 0.1432], ["O", 0.3155, 0.1407, 0.363], ["O", 0.2552, 0.2957, 0.5961], ["O", 0.3098, 0.8905, 0.9121], ["Si", 0.8559, 0.3429, 0.919], ["O", 0.4782, 0.4467, 0.4568], ["O", 0.5555, 0.6526, 0.6396], ["Si", 0.2784, 0.2327, 0.0758], ["O", 0.7003, 0.1908, 0.5045], ["O", 0.6332, 0.882, 0.6327], ["O", 0.4457, 0.6438, 0.8415], ["O", 0.8722, 0.5539, 0.6389], ["O", 0.7623, 0.4267, 0.8571], ["O", 0.5968, 0.2808, 0.8762]]}, "structure_after_r2scan": {"lattice_angstrom": [[12.026, 0.091, 0.44], [0.091, 11.783, -0.313], [0.44, -0.313, 11.82]], "sites_fractional": [["O", 0.5818, 0.3241, 0.0922], ["O", 0.1769, 0.3138, 0.8], ["O", 0.7278, 0.9342, 0.824], ["O", 0.5096, 0.2161, 0.6393], ["Si", 0.2602, 0.9446, 0.7893], ["Si", 0.5634, 0.0018, 0.3465], ["La", 0.7235, 0.6614, 0.0019], ["Si", 0.3607, 0.5557, 0.4359], ["O", 0.3515, 0.4435, 0.9398], ["O", 0.7203, 0.8319, 0.1572], ["O", 0.1138, 0.0974, 0.2708], ["Si", 0.2483, 0.0714, 0.2653], ["O", 0.5835, 0.1379, 0.3324], ["O", 0.9241, 0.0254, 0.7551], ["O", 0.816, 0.1941, 0.3009], ["Si", 0.0008, 0.5159, 0.6811], ["La", 0.6582, 0.5285, 0.35], ["O", 0.4141, 0.6832, 0.4441], ["O", 0.9454, 0.6413, 0.3065], ["La", 0.2676, 0.0772, 0.5431], ["O", 0.341, 0.6405, 0.0548], ["La", 0.216, 0.481, 0.1393], ["O", 0.2688, 0.938, 0.2897], ["Si", 0.6656, 0.3719, 0.7951], ["O", 0.3714, 0.1888, 0.9597], ["O", 0.7792, 0.2615, 0.0002], ["Si", 0.9675, 0.5051, 0.3328], ["O", 0.0626, 0.3962, 0.6307], ["O", 0.5032, 0.4808, 0.2285], ["O", 0.4823, 0.9673, 0.4517], ["O", 0.2767, 0.0809, 0.7708], ["O", 0.6936, 0.9572, 0.3468], ["O", 0.5189, 0.9677, 0.7708], ["La", 0.4421, 0.3084, 0.318], ["O", 0.157, 0.7291, 0.4506], ["O", 0.2928, 0.8834, 0.6621], ["O", 0.9014, 0.8051, 0.7528], ["O", 0.0723, 0.6222, 0.6253], ["O", 0.0882, 0.1797, 0.6486], ["Si", 0.6972, 0.2154, 0.3657], ["Si", 0.8635, 0.9226, 0.822], ["Si", 0.6385, 0.1963, 0.622], ["O", 0.1256, 0.9292, 0.8163], ["Si", 0.9947, 0.5389, 0.9499], ["O", 0.9811, 0.1043, 0.0344], ["O", 0.54, 0.5313, 0.0063], ["O", 0.2547, 0.5457, 0.5289], ["O", 0.9276, 0.7762, 0.5022], ["Si", 0.5804, 0.4623, 0.1146], ["O", 0.5241, 0.9463, 0.2244], ["Si", 0.5594, 0.5994, 0.7641], ["La", 0.3515, 0.7386, 0.2632], ["Si", 0.4145, 0.5604, 0.9611], ["O", 0.1783, 0.7393, 0.1901], ["O", 0.9422, 0.4145, 0.9876], ["O", 0.8484, 0.4558, 0.3676], ["O", 0.0212, 0.5273, 0.814], ["Si", 0.5818, 0.8304, 0.1594], ["La", 0.8982, 0.1737, 0.6424], ["O", 0.888, 0.9172, 0.9549], ["Si", 0.1383, 0.6037, 0.4964], ["Si", 0.7842, 0.9117, 0.2472], ["O", 0.5716, 0.4585, 0.7597], ["La", 0.072, 0.8407, 0.6309], ["O", 0.0445, 0.8983, 0.1005], ["O", 0.1619, 0.2443, 0.0492], ["O", 0.1131, 0.9735, 0.5046], ["Si", 0.1526, 0.3021, 0.6667], ["O", 0.9201, 0.2618, 0.8179], ["O", 0.3005, 0.548, 0.314], ["O", 0.326, 0.3143, 0.1626], ["Si", 0.6472, 0.9635, 0.7243], ["La", 0.4751, 0.8153, 0.5847], ["O", 0.5547, 0.8256, 0.0295], ["O", 0.0613, 0.5175, 0.4274], ["La", 0.0838, 0.873, 0.3185], ["O", 0.6685, 0.6508, 0.8187], ["O", 0.3044, 0.0917, 0.1359], ["O", 0.7153, 0.2991, 0.681], ["Si", 0.6449, 0.2351, 0.9984], ["La", 0.9839, 0.2293, 0.1997], ["Si", 0.8695, 0.7304, 0.3912], ["La", 0.7781, 0.6972, 0.6407], ["La", 0.3762, 0.2892, 0.7929], ["La", 0.4687, 0.9949, 0.9687], ["O", 0.8551, 0.9987, 0.1729], ["O", 0.1095, 0.5678, 0.006], ["O", 0.7469, 0.6895, 0.4299], ["O", 0.6925, 0.0872, 0.6817], ["La", 0.168, 0.7649, 0.0064], ["O", 0.5473, 0.7207, 0.2246], ["O", 0.9062, 0.6399, 0.9829], ["Si", 0.9455, 0.9769, 0.062], ["O", 0.613, 0.1086, 0.0153], ["O", 0.8742, 0.84, 0.3092], ["O", 0.0353, 0.4283, 0.2293], ["O", 0.6379, 0.3362, 0.3568], ["La", 0.091, 0.1454, 0.8685], ["O", 0.7009, 0.516, 0.1347], ["O", 0.3103, 0.15, 0.3581], ["O", 0.2727, 0.2791, 0.5993], ["O", 0.3133, 0.8915, 0.8978], ["Si", 0.8555, 0.3401, 0.9175], ["O", 0.4537, 0.46, 0.4486], ["O", 0.5617, 0.6456, 0.6392], ["Si", 0.2897, 0.2145, 0.0732], ["O", 0.7095, 0.1846, 0.499], ["O", 0.6625, 0.8688, 0.621], ["O", 0.4446, 0.6263, 0.8434], ["O", 0.8748, 0.5273, 0.6528], ["O", 0.7653, 0.4272, 0.8641], ["O", 0.6044, 0.2793, 0.875]]}, "run_times": ["r²SCAN and HSE06 on the channel's crystal in our DFT code (8 atoms): 279 s on 16 vCPUs (AMD EPYC).", "melt, quench and vibrations of the glass with PET-MAD, 6 runs (112 atoms): 1,949 to 2,708 s each on 4 vCPUs (AMD EPYC).", "r²SCAN relaxation of the glass in our DFT code, 6 runs (112 atoms): 209 to 543 s each on 16 vCPUs (AMD EPYC).", "levels of the glass in our DFT code, once with HSE06 and twice with dielectric-dependent PBE0, 6 runs (112 atoms): 307 to 638 s each on 16 vCPUs (AMD EPYC).", "melt and quench of the insulator on the channel with PET-MAD, 10 runs (240 atoms): 573 to 1,141 s each on 16 vCPUs (AMD EPYC, Intel Xeon).", "r²SCAN relaxation of the stack in our DFT code, 10 runs (240 atoms): 208 to 1,021 s each on 16 vCPUs (AMD EPYC, Intel Xeon)."]}